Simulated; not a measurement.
{"formula": "RbBeI3", "space_group": "C2/m", "property": "band gap", "method": {"name": "HSE06, without phonons or spin–orbit coupling, but for the values that name the coupling", "program": "dft"}, "notes": ["The change that spin–orbit coupling makes to the gap is from HSE06 made self-consistent with it."], "values": {"band_gap_eV": 4.98, "gap_type": "direct", "valence_top_at": "Γ", "conduction_bottom_at": "Γ", "least_direct_gap_eV": 4.98, "band_gap_with_spin_orbit_eV": 4.72, "least_direct_gap_with_spin_orbit_eV": 4.72}, "structure": {"cell": {"a": 12.401, "b": 10.182, "c": 5.948, "beta": 93.21}, "sites": [["Rb", "4i", 0.1711, 0, 0.7513], ["Be", "4g", 0, 0.3445, 0], ["I", "4i", 0.3957, 0, 0.2172], ["I", "8j", 0.1179, 0.2158, 0.2403]], "relaxed_in": "r²SCAN+rVV10", "starting_structure": "a calculated one from the Alexandria database"}, "ground_state": {"method": "r²SCAN+rVV10", "program": "dft", "energy_above_hull_meV_per_atom": 6, "band_gap_eV": 4.51, "band_gap_with_spin_orbit_eV": 4.27, "magnetic_order": "none"}, "notes_on_the_results": {"on_the_method": {"known_error": "In our tests on ten ionic halides to which it gave 4 to 6 eV, HSE06 was 1.1 to 2.6 eV narrower than the measured band gap."}}, "run_times": {"this_property": ["HSE06 single point with band energies (10 atoms, 16 k-points, bands at 2 k-points): 30 s on 16 vCPUs (Intel Xeon).", "HSE06 single point (10 atoms, 12 k-points): 11 s on 16 vCPUs (Intel Xeon).", "HSE06+SOC single point (10 atoms, 12 k-points): 1.9 min on 16 vCPUs (Intel Xeon).", "Together these used 41 vCPU-minutes."]}}